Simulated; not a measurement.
{"formula": "AuZnAl", "space_group": "F-43m", "property": "Mössbauer parameters", "of": {"nucleus": "197Au"}, "method": {"name": "r²SCAN", "program": "dft", "known_error": "In our tests on ten salts, and no alloy, its splittings missed the measured ones by 0.4 mm/s on average, and by as much where they were small."}, "notes": ["The parameters are for atoms at rest. They are calculated with harder PAW data than usual. Velocities are for the γ ray of 77.3 keV.", "The line was fitted to shifts from −1.47 to +2.45 mm/s, so one outside that range may be further off.", "The values leave out spin–orbit coupling."], "values": {"sites": {"Au": {"isomer_shift_mm_per_s": null, "quadrupole_splitting_mm_per_s": 0}}}, "structure": {"cell": {"a": 6.011}, "sites": [["Au", "4a", 0, 0, 0], ["Zn", "4c", 0.25, 0.25, 0.25], ["Al", "4d", 0.75, 0.75, 0.75]], "relaxed_in": "r²SCAN", "starting_structure": "a calculated one from the Open Quantum Materials Database"}, "ground_state": {"method": "r²SCAN", "program": "dft", "energy_above_hull_meV_per_atom": 36, "magnetic_order": "none"}, "notes_on_the_results": {"notes": ["At Au the isomer shift comes out as +5.58 mm/s.", "By Löwdin's projections, Au's d orbitals hold 9.62 electrons. These counts move charge from anions to cations, so they compare only between sites with like neighbours, and to about 0.03 electron.", "The isomer shift is against a source in Pt, from the density at the nucleus by a straight line that is fitted to the measured shifts of 12 sites. It misses those by nearly a fifth of their range, so the shift isn't given as a value."]}, "run_times": {"this_property": ["r²SCAN single point with electric field gradients, 2 runs (3 atoms, 800 eV cutoff): 21 s (19×19×19 k-mesh) and 86 s (26×26×26 k-mesh) on 4 vCPUs.", "r²SCAN single point (3 atoms, 16×16×16 k-mesh): 8 s on 4 vCPUs (AMD EPYC).", "Together these used 7.7 vCPU-minutes."]}}